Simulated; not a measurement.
{"formula": "ScMg2Ag2", "space_group": "Cmmm", "property": "orbital make-up of the electronic states", "method": {"name": "r²SCAN, with Löwdin's projections of the states", "program": "our DFT code", "known_error": "In our tests on 61 crystals, our DFT code and VASP agreed within 0.05 eV on a centre and 1 point on a share nine times in ten, but another choice of orbitals often changes a share by 10 to 60% of itself, and typically moves a centre by 0.1 eV, or by 0.3 for an early metal's d and 0.7 for a metal's p."}, "notes": ["Our DFT code projects the states on free atoms' orbitals, made orthogonal by Löwdin's method, and our own script averages over energy, so counts and shares are approximate.", "A shell's centre is the mean energy of the middle 80% of its filled states, over all its element's atoms, and its marks are the means around their 10% and 90% points. Its count includes its share of the bonds, so a formally empty shell has one too.", "Energies are from the Fermi level, and states are counted down to −12 eV, or −17 for Sc 3d. A shell may have gaps between its marks, so its centre is a mean and needn't be a level. Weight in a distant band can pull a mark far out, and the centre too.", "Densities of states are of both spins, and are converged to about 5%, except beside narrow peaks and in dips. Those at the Fermi level are averaged over about 0.1 eV, so beside a steep edge they take in its tail.", "The d shell of Sc is wide enough to take in part of the neighbours' states, so its weight in the filled states and at the Fermi level can be too high."], "caution": "Some of these results are doubtful; see the notes after them.", "values": {"filled_shells": {"Sc 3d": {"electrons_per_atom": 2.0, "centre_eV": -1.83, "lower_mark_eV": -5.6, "upper_mark_eV": -0.2}, "Ag 4d": {"electrons_per_atom": 9.8, "centre_eV": -5.42, "lower_mark_eV": -5.9, "upper_mark_eV": -4.8}}, "states_at_the_fermi_level_per_eV_per_atom": 0.47, "mean_states_per_eV_per_atom_in_ranges_from_the_fermi_level": {"−1.5 to 0 eV": 0.44, "−0.3 to 0 eV": 0.48, "0 to 0.3 eV": 0.47, "0 to 1.5 eV": 0.58}, "shares_at_the_fermi_level_percent": {"Sc 3d": 38, "Ag 4d": 4, "the rest": 58}, "states_at_the_fermi_level_per_eV_per_atom_of_its_element": {"Sc 3d": 0.9, "Ag 4d": 0.044}}, "structure": {"cell": {"a": 3.356, "b": 18.799, "c": 3.29}, "sites": [["Sc", "2a", 0, 0, 0], ["Mg", "4i", 0, 0.1793, 0], ["Ag", "4j", 0, 0.4074, 0.5]], "relaxed_in": "r²SCAN", "starting_structure": "a calculated one from the Alexandria database"}, "ground_state": {"method": "r²SCAN", "program": "our DFT code", "energy_above_hull_meV_per_atom": 81, "magnetic_order": "none"}, "notes_on_the_results": {"notes": ["Within 1.5 eV of the Fermi level the density of states, per eV and atom and averaged over about 0.1 eV, is highest (0.82) at +0.55 eV. Within 1.5 eV of the Fermi level it is lowest (0.36) at the lower end of that range.", "The rest of the states lies in shells that aren't named, such as most elements' outer s, or in no orbital, as between the atoms. At the Fermi level it is so large that the named shells are a poor description. Most metals' empty p shells aren't projected on, so their neighbours' counts and shares take in part of that weight."]}, "run_times": {"this_property": ["Our DFT code, r²SCAN single point with density of states (5 atoms, 11×11×11 k-mesh, 20×20×20 k-mesh for the density of states): 28 s on 16 vCPUs (AMD EPYC)."]}}